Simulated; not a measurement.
{"formula": "BaTeO4", "space_group": "Pbcn", "property": "electric field gradients and quadrupole couplings", "method": {"name": "r²SCAN", "program": "dft", "known_error": "In our tests on 74 crystals, 83 quadrupole couplings of various elements lay typically 10% from the measured ones, and within 25% four times in five, though small ones can be far off."}, "notes": ["The gradients are for atoms at rest. Vzz is the tensor's principal value of largest size. A coupling is the size of eQVzz/h, for the isotope's tabulated quadrupole moment Q (Stone, IAEA, INDC(NDS)-0833, 2021). A site's number counts its element's sites in the structure's order.", "Spin–orbit coupling is left out, which can move the gradients at and beside Te. In our tests it moved some heavy elements' by next to nothing, and Bi's in Bi₂Se₃ by over half.", "The remaining notes are on the crystal's structure and ground state.", "The gap in r²SCAN is typically 20 to 30% too narrow, by our tests."], "caution": "Some of these results are doubtful; see the notes after them.", "values": {"sites": {"Ba": {"Vzz_1e21_V_per_m2": -10.8, "asymmetry": 0.89, "isotope": "137Ba", "quadrupole_coupling_size_MHz": 61.7, "highest_NQR_line_MHz": 34.7}, "Te": {"Vzz_1e21_V_per_m2": 11.4, "asymmetry": 0.49}, "O1": {"Vzz_1e21_V_per_m2": 10.3, "asymmetry": 1.0, "isotope": "17O", "quadrupole_coupling_size_MHz": 6.35, "highest_NQR_line_MHz": 1.68}, "O2": {"Vzz_1e21_V_per_m2": 13.3, "asymmetry": 0.18, "Vzz_axis": "towards a neighbouring Te", "isotope": "17O", "quadrupole_coupling_size_MHz": 8.23, "highest_NQR_line_MHz": 2.46}}}, "structure": {"cell": {"a": 5.976, "b": 13.658, "c": 5.066}, "sites": [["Ba", "4c", 0, 0.1638, 0.25], ["Te", "4c", 0, 0.433, 0.25], ["O", "8d", 0.1745, 0.4595, 0.5727], ["O", "8d", 0.2069, 0.3397, 0.1444]], "relaxed_in": "r²SCAN", "starting_structure": "a calculated one from the Alexandria database"}, "ground_state": {"method": "r²SCAN", "program": "dft", "energy_above_hull_meV_per_atom": 0, "magnetic_order": "none"}, "notes_on_the_results": {"notes": ["By Löwdin's projections, O1's p orbital along the axis of Vzz holds 1.49 electrons, and the two across it 1.77 each on average; O2's p orbital along the axis of Vzz holds 1.45 electrons, and the two across it 1.80 each on average. These counts move charge from anions to cations, so they compare only between sites with like neighbours, and to about 0.03 electron. In our tests such counts followed large changes of a gradient, but not always those of about 10%.", "Where the asymmetry is near 1, Vzz's sign and axis say little."]}, "run_times": {"this_property": ["r²SCAN single point with electric field gradients (24 atoms, 100 k-points): 10 s on 16 vCPUs (AMD EPYC).", "r²SCAN single point (24 atoms, 100 k-points): 13 s on 16 vCPUs (AMD EPYC).", "Together these used 6.1 vCPU-minutes."]}}